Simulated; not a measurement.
{"formula": "Ta4Co5As5", "space_group": "I-4", "property": "point defect", "of": {"defect": "interstitial H"}, "method": {"name": "DD-RSH-CAM supercell at one k-point, with the atoms held where r²SCAN left them after a search in PBEsol, and corrected for its size", "program": "VASP 6.6.1, with our DFT code for the band gap and the permittivities, and pydefect 0.10.1 for the correction", "known_error": "Hydrogen's levels were 0.13 eV from measured ones on average in eight semiconductors."}, "notes": ["Only its likeliest places were calculated, so a lower one may have been missed.", "The remaining notes are on the crystal's structure and ground state.", "The gap in r²SCAN is typically 20 to 30% too narrow, by our tests."], "caution": "Some of these results are doubtful; see the notes after them.", "structure": {"cell": {"a": 8.854, "c": 5.656}, "sites": [["Ta", "8g", 0.0979, 0.2003, 0.2517], ["Co", "2a", 0, 0, 0], ["Co", "8g", 0.1061, 0.7095, 0.4876], ["As", "2c", 0, 0.5, 0.25], ["As", "8g", 0.0946, 0.2124, 0.7512]], "relaxed_in": "r²SCAN", "starting_structure": "a calculated one from the Open Quantum Materials Database"}, "values": {"stable_charges": null, "transition_levels": null}, "ground_state": {"method": "r²SCAN", "program": "our DFT code", "energy_above_hull_meV_per_atom": 0, "magnetic_order": "none"}, "notes_on_the_results": {"notes": ["Charges from +1 to −1 were calculated, in a supercell of 56 atoms whose images lie 10.5 Å apart. There, at one mean-value k-point, away from Γ, VASP relaxed 13 defect structures with PBEsol, and then, with r²SCAN, the best at each charge that the defect held. A relaxation stops, often at its first step in the second functional, once it is predicted to gain under 4 meV more in the first or 8 meV in the second, and that gain is counted. One that runs out of steps may have up to 50 meV left. The size correction (after Kumagai and Oba) uses a static permittivity of 25.", "VASP then ran DD-RSH-CAM on three of the defect's structures and on the perfect cell, with the atoms held. Those are the states that were stable in r²SCAN or might become so, and the hybrid hasn't tested any other charge. The valence-band top is the perfect cell's highest level, moved by r²SCAN's step from its k-point to the true top, and the gap of 1.6 eV is DD-RSH-CAM's by our DFT code. These values leave out spin–orbit coupling, which narrows the ground state's gap by 0.02 eV. DD-RSH-CAM's share of exact exchange falls from 100% at short range to 6% at long range, which is the inverse of the crystal's electronic permittivity, and is half way between at 0.3 Å. Where a band edge is made of d levels whose shell isn't full, DD-RSH-CAM's gap can be far too wide: by 1 to 3 eV in the monoxides from MnO to NiO (Liu et al., 2020, J. Phys.: Condens. Matter 32, 015502). In our tests it is 0.7 eV too wide in TiO₂, whose shell is empty, and in LiCoO₂, whose cobalt has no moment, it is 6.5 eV where HSE06 gives 4.2.", "Its levels in DD-RSH-CAM aren't settled, since not every run finished soundly.", "Counting from the valence-band top, the study from r²SCAN's energies, in HSE06's gap of 1.9 eV, has (+1/−1) at 1.63 eV. That puts (+1/−1) 0.26 eV below HSE06's conduction-band bottom.", "These further numbers aren't settled. By DD-RSH-CAM's own states, at +1 and −1, the charge is +1 throughout the gap."]}, "run_times": {"this_property": ["Our DFT code, r²SCAN DFPT permittivity and Born charges with their ground state (14 atoms, 96 k-points, further k-points of its own for the field's response): 16 s on 16 vCPUs (AMD EPYC).", "Our DFT code, RPA@r²SCAN dielectric matrix at one q-point with its ground state (14 atoms, 3 k-points, 925 empty bands, 150 eV screening cutoff): 36 s on 16 vCPUs (Intel Xeon).", "Our DFT code, DD-RSH-CAM single point (14 atoms, 81 k-points): 3.0 min on 16 vCPUs (Intel Xeon).", "Our DFT code, DD-RSH-CAM's screened stand-in single point with band energies (14 atoms, 81 k-points, bands at 7 k-points): 3.3 min on 16 vCPUs (AMD EPYC).", "Our DFT code, r²SCAN single point (14 atoms, 45 k-points): 15 s on 4 vCPUs (AMD EPYC).", "Our DFT code, HSE06 single point with band energies (14 atoms, 81 k-points, bands at 7 k-points): 3.9 min on 16 vCPUs (AMD EPYC).", "Our DFT code, r²SCAN single point with band energies (14 atoms, 5×5×5 k-mesh, bands at 4 k-points): 26 s on 4 vCPUs (AMD EPYC).", "Our DFT code, r²SCAN DFPT Γ-point phonons, permittivity and Born charges with their ground state (14 atoms, 96 k-points, further k-points of its own for the field's response): 77 s on 16 vCPUs (AMD EPYC).", "pydefect, finite-size charge corrections, 15 runs: 2 to 4 s each on 4 vCPUs (AMD EPYC), summing to 44 s.", "Its runs, timed or not, include those on the perfect crystal, and the semilocal search for the defect's structures."]}}